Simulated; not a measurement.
{"step": "CNH* → NH* + C*", "face": "tetragonal MoSi₂(110)", "about": "Part of a network of reactions for the thermal atomic layer deposition of MoSi2 on itself. The slab was cut from the crystal at rev-vdW-DF2's lattice (a = 3.215, c = 7.867 Å), and is 6.8 Å thick, with its lowest 50% of atoms held and Mo and Si outermost. In rev-vdW-DF2 its surface energy is 8% above that of the lowest face that was tried, (112), at chemical potentials midway between those of the film's equilibria with its two neighbouring solids. In rev-vdW-DF2's tests of this slab with Cl, CO and an adatom, a finer k-mesh than the energies' moved an energy of adsorption by up to 0.005 eV (0.2%), a wider cell (where the site was the same) by 0.007 eV (0.3%), and more held layers by 0.04 eV (2.1%), where the percentages are of those energies' mean size. The film is taken to be this form of the crystal, though it may grow in another, or be amorphous.", "method": "Plane-wave PAW DFT in our DFT code. rev-vdW-DF2 made the structures and vibrations, from starts that learned potentials proposed, and r²SCAN+rVV10, optB88-vdW and RPBE are single points on those structures. optB88-vdW is close kin to rev-vdW-DF2, so their agreement shows little, and RPBE has no dispersion, so it binds large fragments too weakly. A star marks what is adsorbed. Each fragment is alone in its cell on a clean face, where a film that grows is crowded and rough. Energies are electronic, with no zero-point energy unless they say so. The slab is Mo28Si56, with its lowest 42 atoms held, in a cell of 1.25 nm² by 22.5 Å, with a dipole correction. Its k-mesh is 2×2 shifted for structures and 3×3 for energies, which are extrapolated from a Gaussian smearing of 0.2 eV. Each energy had a search for lower electronic states. rev-vdW-DF2's also tested for a magnet, and the other methods have spin only where it found one. Wavenumbers are with the slab held still, so by the reduced mass the stretch of a bond to one of its atoms is too low, by up to about half where that atom is much the lighter. Reactants and products are each at their lowest found, and apart, from runs that aren't among those timed here. Atoms count as bonded within 1.22 times the sum of their covalent radii plus 0.1 Å, and hollows of different stacking aren't told apart.", "search": "The learned potential PET-MAD began 18 scans and 40 guesses with the bonds half made, and refined the lowest, which it also tried at 24 other places. Another learned potential climbed from 32 copies of the lowest tops. DFT tried 3 of the lowest paths, and a lower one may exist. Moves between sites and conformers are taken to be faster than the step. One calculator jumped between all these structures, which is the likely cause of any warning on its trajectory's energy.", "known_errors": ["Against 15 barriers of small molecules on Ru, Rh, Ir and NiAl, derived from measurements (three are those of functionals that match molecular beams, one of them RPBE), the mean absolute error was 0.41 eV (46% of the mean size) in rev-vdW-DF2, 0.50 (55%) in r²SCAN+rVV10, 0.35 (39%) in optB88-vdW and 0.16 (18%) in RPBE. On average rev-vdW-DF2 put the 7 from the gas 0.56 eV (77%) too low, the 5 splittings on the surface 0.29 eV (31%) too low and the 3 recombinations 0.28 eV (22%) too high. In rev-vdW-DF2, 29 differences between them of over 0.2 eV (0.87 on average) were 58% off, and 86% had the right sign. So rev-vdW-DF2 missed our pass mark (0.2 eV and 25%, with differences under 50% off and 85% right in sign). RPBE met it. Trends between faces are barely tested. No measured case had a halogen, a precursor or a large ligand, or was on Mo or a silicide.", "A random 162 steps were searched again on PET-MAD alone, about three times as hard and from another seed. In rev-vdW-DF2 its top was over 0.1 eV lower (about 14% of a typical barrier) in 24, and that much higher in 11. Only 10 of the lower ones were converged saddles that lead to the products, and those were at most 0.5 eV lower.", "As a test of the program alone, VASP made r²SCAN+rVV10 single points on the same structures for 1099 steps of smaller fragments without spin. Its barriers differed from our DFT code's by a mean 0.004 eV (0.6% of their mean size), and by at most 0.03."], "outcome": "The top is a saddle that was converged on DFT's forces, with a negative curvature along its mode. DFT relaxations from its two sides gave the structures before and after it. Those could stop at 0.05 eV/Å, so either may be a shelf and no true minimum.", "top_above_the_reactants_eV": {"rev-vdW-DF2": 1.18, "r²SCAN+rVV10": 1.21, "optB88-vdW": 1.15, "RPBE": 1.29, "range": "0.14 eV, 12% of their mean size (0.06 eV without RPBE)"}, "reaction_energy_eV": {"rev-vdW-DF2": -1.08, "r²SCAN+rVV10": -1.32, "optB88-vdW": -1.11, "RPBE": -0.9, "range": "0.42 eV, 38% of their mean size (0.24 eV without RPBE)", "signs": "agree"}, "rates": {"about": "By transition-state theory, at kT/h over the highest in free energy of the top and the two sides, with no tunnelling, diffusion or count of equivalent paths. Where two fragments meet, a constant is per site, and is to be multiplied by both coverages. The adsorbate's atoms vibrate harmonically on a rigid slab, with imaginary modes and those under 50 cm⁻¹ raised to that, which understates the entropy of what is loosely bound.", "°C": [200, 300, 400], "forward": {"rev-vdW-DF2_zero_point_change_to_the_top_eV": -0.08, "rev-vdW-DF2_prefactor_over_the_top_at_300_°C_per_s": "7.9e+12", "log10_rate_constant_per_s": {"rev-vdW-DF2": [1.1, 3.2, 4.7], "r²SCAN+rVV10": [0.7, 2.9, 4.5], "optB88-vdW": [1.4, 3.5, 5.0], "RPBE": [-0.1, 2.2, 3.9], "range": [1.5, 1.3, 1.1], "range_without_RPBE": [0.7, 0.6, 0.5]}}, "backward": {"rev-vdW-DF2_zero_point_change_to_the_top_eV": -0.05, "rev-vdW-DF2_prefactor_over_the_top_at_300_°C_per_s": "5.0e+12", "log10_rate_constant_per_s": {"rev-vdW-DF2": [-10.9, -6.7, -3.8], "r²SCAN+rVV10": [-13.9, -9.2, -5.9], "optB88-vdW": [-10.9, -6.7, -3.8], "RPBE": [-10.2, -6.2, -3.4], "range": [3.7, 3.0, 2.5], "range_without_RPBE": [3.0, 2.5, 2.1]}}}, "in_rev-vdW-DF2": {"apart": {"CNH*": "C to 1 Mo and 2 Si; N to 1 Mo", "C*": "C to 2 Mo and 2 Si", "NH*": "N to 2 Mo and 2 Si"}, "along_the_path": {"before": {"eV_against_the_top_on_the_structures_mesh": -0.83, "parting_C1–N2_Å": 1.41, "bonded": "C to 1 Mo and 1 Si; N to 1 Mo and 1 Si"}, "top": {"eV_against_the_top_on_the_structures_mesh": 0.0, "parting_C1–N2_Å": 1.99, "bonded": "C to 1 Mo and 2 Si; N to 1 Mo and 1 Si"}, "after": {"eV_against_the_top_on_the_structures_mesh": -1.8, "parting_C1–N2_Å": 4.09, "bonded": "C to 2 Mo and 2 Si; N to 1 Mo and 2 Si"}}, "at_the_top": {"bonds_to_the_slab_Å": {"C1–Si(s)": [1.82, 1.97], "C1–Mo(s)": [2.14], "N2–Si(s)": [1.78], "N2–Mo(s)": [2.15]}, "own_bonds_Å": {"N2–H3": 1.02}, "bader_charge_e": -2.51, "bader_charges_e": {"C1": -1.48, "N2": -1.41, "H3": 0.38}, "work_function_eV": {"clean": 4.45, "with_it": 4.48}, "d_band_centre_of_the_bonded_atoms_when_clean_eV": -0.11, "largest_move_of_a_slab_atom_Å": 0.32, "wavenumbers_cm-1": "447i 273 363 406 464 564 706 810 3398", "structure_Å": "C1 0.00 0.00 1.09; N2 -1.95 0.15 1.45; H3 -2.30 0.55 2.32; Si(s) -0.24 -1.44 -0.01; Si(s) 1.52 0.88 0.19; Mo(s) -1.11 1.41 -0.07; Si(s) -2.88 -0.79 0.25"}}, "run_times": ["a search for a fragment's poses with the learned potential PET-MAD (87 atoms): 176 s on 16 vCPUs (Intel Xeon).", "a search for a step's saddles with the learned potential PET-MAD (87 atoms): 834 s on 16 vCPUs (AMD EPYC).", "rev-vdW-DF2 search for a saddle and its ends in our DFT code, with the learned potential PET-MAD choosing the steps (87 atoms): 1,167 s on 16 vCPUs (Intel Xeon).", "rev-vdW-DF2 relaxation of a slab in our DFT code (84 atoms): 23 s on 16 vCPUs (AMD EPYC).", "rev-vdW-DF2 single point on a slab in our DFT code, with a search for lower electronic states, 3 runs (84 to 87 atoms): 35 to 336 s each on 16 vCPUs (AMD EPYC, Intel Xeon).", "r²SCAN+rVV10 single point on a slab in our DFT code, with a search for lower electronic states, 2 runs (84 to 87 atoms): 209 to 251 s each on 16 vCPUs (Intel Xeon).", "optB88-vdW single point on a slab in our DFT code, with a search for lower electronic states, 2 runs (84 to 87 atoms): 29 to 63 s each on 16 vCPUs (AMD EPYC, Intel Xeon).", "RPBE single point on a slab in our DFT code, with a search for lower electronic states, 2 runs (84 to 87 atoms): 69 to 101 s each on 16 vCPUs (Intel Xeon).", "searches for saddles and their ends with a learned potential, and not DFT (87 atoms): 21 s on one shared H100.", "rev-vdW-DF2 force constants of an adsorbate by finite differences in our DFT code (87 atoms): 229 s on 16 vCPUs (Intel Xeon)."]}